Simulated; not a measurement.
{"formula": "BaAg3Cd2", "space_group": "P6/mmm", "property": "plasma frequency and Fermi velocity", "method": {"name": "r²SCAN", "program": "The DFT code and BoltzTraP2 26.3.1", "known_error": "In our tests on 28 metals, its plasma frequencies missed the measured ones by 13% in the median and were mostly too high, most of all in the magnets Fe and FeSn, at 1.7 and 2.6 times the measured."}, "notes": ["BoltzTraP2 interpolated the bands from 297 irreducible k-points. The sums over the Fermi surface are at 300 K, without spin–orbit coupling. The plasma frequency is Drude's, unscreened. All electrons are taken to have one mean free path λ, which isn't calculated. Correlations that make electrons heavier are left out."], "structure": {"cell": {"a": 6.019, "c": 4.61}, "sites": [["Ba", "1a", 0, 0, 0], ["Ag", "3g", 0.5, 0, 0.5], ["Cd", "2c", "1/3", "2/3", 0]], "relaxed_in": "r²SCAN", "starting_structure": "a calculated one from the Alexandria database"}, "values": {"plasma_frequency_eV": 5.25, "rms_fermi_velocity_1e5_m_per_s": 8.17, "resistivity_times_mean_free_path_1e-16_ohm_m2": 15.5, "lowest_plasma_frequency_eV": 4.23, "highest_plasma_frequency_eV": 6.84, "resistivity_times_mean_free_path_along_best_axis_1e-16_ohm_m2": 9.86, "resistivity_times_mean_free_path_along_worst_axis_1e-16_ohm_m2": 21.7}, "ground_state": {"method": "r²SCAN", "program": "dft", "energy_above_hull_meV_per_atom": 5, "magnetic_order": "none"}, "notes_on_the_results": {"notes": ["The plasma frequency is 4.23 eV in the ab plane and 6.84 along c, with a root mean square of 5.25. On their own k-mesh, these sums have 0.38 states per eV and atom at the Fermi level.", "The resistivity times λ is 21.7 × 10⁻¹⁶ Ω m² in the ab plane and 9.86 along c, with a harmonic mean of 15.5."]}, "run_times": {"this_property": ["r²SCAN single point with band energies, 2 runs (6 atoms, 441 k-points): 20 s (bands at 60 k-points) and 20 s (bands at 128 k-points) on 4 vCPUs (Intel Xeon).", "r²SCAN single point with band energies, 3 runs (6 atoms, 441 k-points): from 12 s (bands at 297 k-points) to 22 s (bands at 320 k-points) on 16 vCPUs (Intel Xeon), summing to 54 s.", "BoltzTraP2, band interpolation and Boltzmann transport, 3 runs (6 atoms, 4 bands): from 7 s (60 irreducible k-points) to 8 s (297 irreducible k-points) on 4 vCPUs (AMD EPYC), summing to 23 s.", "Together these used 19 vCPU-minutes."]}}